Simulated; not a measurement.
{"formula": "EuZnGe", "space_group": "P6_3/mmc", "property": "magnetic ground state among collinear orders", "method": {"name": "r²SCAN", "program": "dft", "known_error": "On compounds whose moments are Eu's in our tests, it told rightly whether a magnet has a net moment or is an antiferromagnet in 40 of 65, gave a net moment to 25 of the 51 antiferromagnets, and gave moments to all 6 that have no magnetic order. Its competing phases and elements may have used one too. Put on one zero, their energies agreed within 0.13 meV per atom in nine of ten, but about one magnetic run in fifty ended in another state."}, "notes": ["The moments are spins alone, and a site's is that within a sphere whose radius is about 0.4 of its atom's shortest bond.", "The polarisation is averaged over about 0.1 eV.", "Eu's filled 4f levels lie too high, and can add states of one spin at the Fermi level, so the polarisation may be far too large.", "r²SCAN puts Eu's filled 4f levels too high, which narrows the gap of a compound of divalent Eu or closes it, and its volume can be 5% too small.", "r²SCAN can choose the wrong magnetic order in a metal."], "caution": "Some of these results are doubtful; see the notes after them.", "structure": {"cell": {"a": 4.279, "c": 8.6}, "sites": [["Eu", "2a", 0, 0, 0], ["Zn", "2c", "1/3", "2/3", 0.25], ["Ge", "2d", "1/3", "2/3", 0.75]], "relaxed_in": "r²SCAN", "starting_structure": "a calculated one from the Materials Project"}, "values": {"magnetic_order": "ferromagnetic", "kind_of_order_is_decided_in_this_method": true, "net_moment_μB_per_formula_unit": 7.02, "magnetisation_T": 1.2, "site_moments_μB": {"Eu": 6.82, "Ge": -0.06}, "spin_polarisation_at_fermi_level_percent": 94, "list_of_orders": [{"order": "parallel spins", "energy_meV_per_magnetic_atom": 0}, {"order": "spins opposed in none of the Eu–Eu pairs at 4.28 Å, half at 4.30 Å and none at 7.41 Å", "energy_meV_per_magnetic_atom": 20}, {"order": "spins opposed in 1/3 of the Eu–Eu pairs at 4.28 Å, none at 4.30 Å and 2/3 at 7.41 Å", "energy_meV_per_magnetic_atom": 23}, {"order": "spins opposed in 2/3 of the Eu–Eu pairs at 4.28 Å, none at 4.30 Å and 2/3 at 7.41 Å", "energy_meV_per_magnetic_atom": 33}]}, "measured": ["The measured magnetic order is antiferromagnetic, mainly helical, k = (0, 0, 0.4), at 5 K, by resonant x-ray scattering, on a single crystal (Kurumaji et al., arXiv:2208.02385, 2022).", "A real order can be non-collinear, or repeat over a longer distance than any of the few arrangements that are calculated.", "Measured: saturation moment per atom 2.333 μB (hexagonal ZrBeSi-type, single crystal, in a saturating field, 1.8 K, SQUID magnetometry)."], "ground_state": {"method": "r²SCAN", "program": "dft", "energy_above_hull_meV_per_atom": 0}, "notes_on_the_results": {"notes": ["By their coarse meshes of k-points, the list's energies can be several meV off.", "This is the lowest state found from eight collinear starts. The list's distances and energies, per Eu, are from rougher runs with fewer k-points, on the structure relaxed from parallel spins. With the two compared states relaxed and with the full k-points, the best other state of short period lies 32 meV per Eu higher. An order that turns over less often, as with two layers up and two down, lies closer to parallel spins, at +18.5 meV per Eu with the full k-points, but isn't counted as the best other state. The list leaves out further states, from +35 up."]}}